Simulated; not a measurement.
{"material": "amorphous Ge₉Te₈₀Se₁₁", "family": "selector and phase-change alloys", "design": {"base": "Te", "second": "Se", "second_percent": 11, "third": "Ge", "third_percent": 9, "fourth": null, "fourth_percent": 0}, "nominal_atomic_percent": {"Ge": 9.0, "Se": 11.0, "Te": 80.0}, "method": "One cell of this glass, which learned potentials quenched from the melt and DFT then relaxed. One cell's values scatter about the glass's. The melts were cooled under a load, which was chosen to bring six trial glasses near their measured densities. So fast a quench leaves more disorder than a real glass has, and the composition may really crystallise or unmix. VASP then calculated the cells in r²SCAN+rVV10 at one k-point, without spin. A cell counts as relaxed if no force is over 0.15 eV/Å. A learned potential proposes how the ions follow a strain or a field, and directions in which it slides are pinned. That can leave one cell's modulus a fifth too high. The moduli are Voigt's averages, an upper bound. Neighbours are counted within 0.4 Å of the sum of their covalent radii but not across four-membered rings, and their means are over the atoms. The mean bond length averages each kind of bond's median. The formation energy is from the elements' crystals and molecules, whose runs had their own cutoff and k-meshes, with no correction. The electrons' responses are plain r²SCAN's. The spectrum is of independent electrons on a finer mesh, with the empty bands raised by HSE06's shift. Tauc's line is fitted where α is 100,000 to 400,000 per cm. The index is at 1550 nm, from that spectrum alone. The index leaves out the defects' absorption, below the Tauc gap or under 0.25 eV in r²SCAN. A nearly gapless cell's index can be a fifth from the others'.", "check_against_measurements": {"summary": "Against measurements on chalcogenide films and glasses, this method's mean error, and its root-mean-square error in a change, were: density 3% low and 4% (32 cases, and 1 with no value); Young's modulus 14% low and 20% (32 cases); index 7% high and 11% (18 cases); dielectric constant κ 4% high and 24% (8 cases, and 2 with no value); Tauc gap 22% low and 29% (27 cases). Over amorphous materials of all sorts, they were 1% high and 2% for 50 bond lengths, and 1% high and 13% for 53 coordination numbers. Between like materials the Tauc gap did no better than predicting no change. There were too few cases to judge dielectric constant κ. No formation energy or thermal conductivity was compared.", "properties": {"density": {"bar": "met", "least_change_taken_as_resolved": "10%"}, "Young's modulus": {"bar": "missed, with an error in a change of 20%, against a bar of 13% and 44% for predicting no change", "least_change_taken_as_resolved": "22%"}, "refractive index": {"bar": "missed, with an error in a change of 11%, against a bar of 3.5% and 22% for predicting no change", "least_change_taken_as_resolved": "13%"}, "mean bond length": {"bar": "missed, with an error in a change of 2.7% among films, against a bar of 2% and 22% for predicting no change", "least_change_taken_as_resolved": "4%"}, "mean coordination number": {"bar": "missed, with an error in a change of 13% (15% among films), against a bar of 10% and 69% for predicting no change", "least_change_taken_as_resolved": "17%"}}, "failed": {"Tauc gap, between like materials": "an error in a change of 29%, against a bar of 9% and 24% for predicting no change"}}, "atoms_in_the_cell": {"Ge": 9, "Se": 11, "Te": 80}, "density_g_per_cm3": 5.316, "youngs_modulus_gpa": 17.103, "mean_coordination": 2.32, "mean_bond_length_angstrom": 2.719, "formation_energy_ev_per_atom": 0.071, "refractive_index": 4.187, "tauc_gap_ev": 0.615, "bulk_modulus_gpa": 13.968, "shear_modulus_gpa": 6.599, "hse06_gap_between_levels_at_gamma_ev": 0.278, "failures": ["It gave no response to a field. Its gap in r²SCAN is under 0.25 eV, which is too narrow for a finite field."], "structure_from_the_learned_potential": {"cubic_cell_side_angstrom": 15.128, "positions_angstrom": {"Ge": [[12.594, 1.264, 4.314], [0.251, 1.828, 1.92], [12.958, 3.391, 9.411], [3.023, 0.074, 3.141], [9.569, 4.092, 0.246], [7.082, 5.159, 2.474], [13.162, 0.091, 7.793], [9.578, 2.812, 3.665], [14.303, 8.385, 4.418]], "Se": [[13.165, 14.415, 5.536], [7.251, 3.694, 0.638], [10.904, 2.419, 5.555], [3.171, 13.714, 5.035], [13.079, 2.445, 11.588], [10.959, 0.335, 8.556], [10.942, 4.038, 2.179], [10.166, 2.497, 13.765], [0.91, 14.693, 2.183], [14.239, 2.201, 7.764], [7.691, 4.003, 4.491]], "Te": [[4.416, 7.551, 8.44], [7.498, 0.583, 8.9], [4.347, 11.769, 14.022], [7.397, 12.132, 0.875], [15.054, 14.263, 13.183], [13.555, 1.779, 0.08], [0.654, 10.428, 5.523], [11.042, 13.847, 14.22], [1.392, 7.401, 2.827], [6.07, 9.419, 1.954], [9.906, 9.837, 7.445], [7.218, 10.011, 7.993], [6.051, 4.505, 10.109], [11.215, 6.471, 6.084], [7.991, 14.611, 14.645], [8.63, 7.283, 2.299], [3.894, 2.228, 10.865], [1.785, 10.758, 14.162], [12.572, 11.8, 10.214], [8.877, 0.537, 2.624], [1.393, 0.839, 10.862], [4.886, 5.927, 14.524], [4.618, 5.963, 2.637], [3.807, 14.653, 14.1], [1.59, 15.036, 6.546], [8.794, 13.169, 10.745], [12.101, 11.637, 3.516], [14.695, 5.719, 1.391], [10.387, 3.4, 8.875], [14.569, 13.263, 8.871], [3.604, 10.186, 8.015], [5.057, 15.024, 1.456], [14.0, 5.765, 9.521], [2.554, 6.245, 11.37], [12.934, 9.326, 0.383], [14.39, 8.349, 12.58], [12.386, 7.085, 1.94], [2.379, 4.021, 8.01], [13.967, 6.147, 6.527], [6.599, 14.109, 12.342], [8.445, 5.76, 12.063], [10.474, 12.579, 7.748], [8.039, 2.963, 12.321], [9.806, 10.671, 0.715], [7.098, 13.097, 5.057], [13.513, 5.709, 12.443], [10.121, 6.141, 8.577], [13.517, 12.644, 14.837], [3.257, 2.545, 3.988], [6.786, 9.91, 4.96], [9.842, 13.46, 5.178], [3.78, 11.024, 2.352], [14.501, 10.464, 2.531], [13.136, 9.374, 8.995], [4.815, 6.067, 5.486], [11.026, 14.773, 11.404], [5.616, 13.901, 8.092], [0.414, 2.93, 12.521], [3.705, 13.694, 10.158], [12.75, 10.43, 5.967], [0.863, 11.989, 11.894], [5.885, 8.538, 14.337], [6.692, 3.103, 7.829], [3.723, 1.739, 7.206], [14.5, 2.934, 4.103], [4.965, 7.891, 11.218], [0.538, 8.653, 10.112], [9.879, 6.492, 14.419], [10.202, 11.04, 13.121], [9.708, 8.765, 11.479], [3.508, 2.686, 13.602], [11.957, 0.258, 1.958], [2.302, 3.359, 1.451], [2.029, 5.478, 5.662], [4.119, 10.937, 10.715], [2.217, 6.65, 14.045], [6.561, 0.622, 4.331], [7.835, 7.381, 5.067], [7.207, 9.961, 10.968], [3.153, 9.413, 4.552]]}}, "structure_relaxed_by_dft": {"cubic_cell_side_angstrom": 15.416, "positions_angstrom": {"Ge": [[12.856, 1.421, 4.393], [0.271, 1.844, 1.982], [13.181, 3.356, 9.581], [3.017, 0.0, 3.171], [9.686, 4.119, 0.121], [7.303, 5.267, 2.459], [13.197, 0.084, 7.839], [9.734, 2.911, 3.636], [14.989, 8.573, 4.369]], "Se": [[13.161, 14.769, 5.556], [7.407, 3.685, 0.693], [11.16, 2.691, 5.508], [3.125, 13.932, 5.081], [13.349, 2.172, 11.638], [11.017, 0.413, 8.669], [11.074, 4.076, 2.067], [10.349, 2.681, 13.819], [0.885, 14.969, 2.217], [14.297, 2.183, 7.791], [7.907, 4.168, 4.502]], "Te": [[4.119, 7.417, 8.77], [7.372, 0.497, 9.003], [4.329, 11.904, 14.396], [7.728, 12.546, 0.865], [15.039, 14.25, 13.191], [13.7, 1.875, 0.291], [1.03, 10.417, 5.746], [11.1, 14.582, 14.397], [1.589, 7.774, 2.695], [6.35, 10.009, 2.377], [9.807, 10.129, 7.552], [7.141, 10.088, 8.214], [6.138, 4.403, 10.164], [11.984, 7.347, 6.54], [8.091, 15.04, 14.859], [8.851, 7.383, 2.139], [4.013, 1.983, 10.912], [1.776, 10.843, 14.635], [12.815, 12.181, 10.453], [8.999, 0.555, 2.724], [1.474, 0.812, 10.711], [5.112, 6.152, 14.915], [4.9, 6.135, 2.745], [3.698, 14.603, 14.424], [1.512, 15.312, 6.574], [9.004, 13.316, 11.106], [12.018, 11.213, 3.964], [15.152, 5.933, 1.499], [10.611, 3.741, 9.042], [14.684, 13.589, 8.897], [3.292, 10.091, 8.57], [4.997, 15.127, 1.437], [14.404, 5.679, 9.612], [2.856, 6.623, 11.549], [13.272, 9.522, 0.439], [14.831, 7.82, 13.091], [12.721, 7.193, 1.783], [2.381, 3.999, 7.882], [14.282, 5.947, 6.69], [6.805, 14.296, 12.534], [8.643, 5.988, 12.104], [10.315, 12.873, 7.874], [8.246, 3.237, 12.192], [10.207, 11.15, 0.796], [6.99, 13.553, 5.311], [13.878, 5.267, 12.666], [10.506, 6.327, 9.873], [13.467, 13.045, 15.06], [3.312, 2.492, 3.934], [8.025, 10.309, 4.716], [9.755, 13.883, 5.384], [4.237, 11.7, 3.034], [14.457, 10.769, 2.728], [13.391, 9.597, 9.601], [5.042, 6.419, 5.606], [11.14, 15.231, 11.386], [5.41, 14.103, 8.322], [0.462, 2.91, 12.487], [3.538, 13.699, 10.434], [12.922, 10.036, 6.396], [0.592, 11.738, 12.345], [5.942, 8.71, 14.321], [6.743, 2.96, 7.886], [3.666, 1.602, 7.245], [14.887, 2.953, 4.197], [5.312, 8.032, 11.498], [0.504, 8.727, 10.65], [9.971, 6.553, 14.63], [10.681, 11.657, 13.452], [10.026, 9.303, 11.908], [3.324, 3.607, 12.981], [12.192, 0.341, 2.069], [2.39, 3.249, 1.41], [2.345, 5.612, 5.645], [4.263, 10.985, 11.044], [2.409, 6.578, 14.46], [6.545, 0.67, 4.234], [8.25, 7.574, 4.941], [7.471, 10.295, 11.044], [3.452, 9.593, 4.726]]}}, "run_times": ["melt and quench on a learned NEP in LAMMPS, and an anneal on PET-MAD-S 1.6, 6 runs (100 atoms): 778 to 1,243 s each on 4 vCPUs (AMD EPYC).", "r²SCAN+rVV10 relaxation in VASP, 6 runs (100 atoms): 820 to 3,302 s each on 16 vCPUs (AMD EPYC, Intel Xeon).", "a step, with no result, 4 runs: 62 to 175 s each on 16 vCPUs (AMD EPYC, Intel Xeon).", "r²SCAN+rVV10 elastic constants in VASP, 6 runs (100 atoms): 1,043 to 1,865 s each on 16 vCPUs (AMD EPYC, Intel Xeon).", "HSE06 levels in VASP, 4 runs (100 atoms): 204 to 352 s each on 16 vCPUs (AMD EPYC).", "r²SCAN optical spectrum in VASP, 4 runs (100 atoms): 662 to 1,090 s each on 16 vCPUs (AMD EPYC)."]}